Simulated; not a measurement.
{"formula": "Zr2S", "space_group": "Pnnm", "property": "surface energy and work function", "of": {"face": "(1 1 0)", "terminations": ["Zr2S, with Zr at 0.32 Å beneath it as cut", "S, with Zr at 0.77 Å beneath it as cut"]}, "method": {"name": "r²SCAN on a slab", "program": "dft", "known_error": "In our r²SCAN tests, work functions were 0.2 eV too low on average and up to 0.7 (37 faces of 16 crystals), and five elements' mean surface energies within 21% of measurement; compounds' are untested."}, "notes": ["The surface stress is rough: in our test on one face of a metal, it went from 0.8 to 1.9 N/m with the mesh and the thickness.", "The cut breaks 27.2 Zr–Zr (3.09 to 3.60 Å) and 22.9 Zr–S (2.63 to 2.88 Å) bonds per nm², for the two new faces together.", "The slab's two sides differ, so its energy and stress are their means, and any pair of numbers is in the order of the terminations.", "The slab is bare and stoichiometric. A learned potential (PET-OMat) chose its cut and starting positions, from which r²SCAN relaxed it, with its middle held. A reconstruction may have been missed, and no other thickness was tried."], "values": {"mean_surface_energy_J_per_m2": 1.55, "work_function_eV": [3.77, 3.37], "mean_tensile_surface_stress_averaged_over_directions_N_per_m": 1.0, "outer_atoms_move_out_from_slab_middle_A": [{"Zr": {"least": -0.32, "greatest": -0.15}, "S": -0.09}, {"S": -0.14}]}, "structure": {"cell": {"a": 12.366, "b": 15.341, "c": 3.542}, "sites": [["Zr", "4g", 0.0335, 0.1095, 0], ["Zr", "4g", 0.0863, 0.5817, 0], ["Zr", "4g", 0.2981, 0.7043, 0], ["Zr", "4g", 0.3438, 0.475, 0], ["Zr", "4g", 0.3745, 0.9191, 0], ["Zr", "4g", 0.4247, 0.2511, 0], ["S", "4g", 0.0772, 0.2907, 0], ["S", "4g", 0.1808, 0.8483, 0], ["S", "4g", 0.2531, 0.0792, 0]], "relaxed_in": "r²SCAN", "starting_structure": "a calculated one from the Materials Project", "slab": {"atoms": 72, "thickness_A": 19.3, "surface_cell": {"a": 3.54, "b": 19.7, "gamma": 90.0}}}, "ground_state": {"method": "r²SCAN", "program": "dft", "energy_above_hull_meV_per_atom": 0, "magnetic_order": "none"}, "notes_on_the_results": {"notes": ["Another cut of this face gives 1.67 J/m², as the mean of its two sides."]}, "run_times": {"this_property": ["The learned potential PET-OMat, first guess at the structure, which DFT may not use (36 atoms): 10 s on 4 vCPUs (Intel Xeon).", "The learned potential PET-OMat, screening and relaxations of candidate slabs, 4 runs: from 45 s (at most 112 atoms, 1 face) to 6.1 min (at most 112 atoms, 11 faces) on 16 vCPUs, summing to 10 min.", "r²SCAN relaxation in a fixed cell, 4 runs (cell with vacuum): from 49 s (36 atoms, 33 k-points, 6 steps) to 4.1 min (72 atoms, 22 k-points, 7 steps) on 16 vCPUs (AMD EPYC), summing to 9.4 min.", "r²SCAN single point, 7 runs: from 56 s (36 atoms, 400 k-points) to 3.9 min (72 atoms, 48 k-points, cell with vacuum) on 16 vCPUs (AMD EPYC), summing to 13 min.", "Together these used 8.6 vCPU-hours.", "These runs were for 4 cuts of its faces together."]}}